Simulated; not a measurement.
{"formula": "BaAu2SnS4", "space_group": "C222_1", "property": "self-trapping of a carrier as a small polaron", "of": {"carrier": "electron"}, "method": {"name": "r²SCAN+rVV10 supercell at one k-point, searched from several distortions in PBEsol, with the carrier's self-interaction avoided by taking its energy from an orbital of the distorted, neutral cell and its forces from a run with a twentieth of it", "program": "VASP 6.6.1, with our DFT code for the permittivities", "known_error": "In 34 cases in oxides and halides, of which only three were free holes, it agreed with measurement on whether a carrier traps itself."}, "notes": ["A starting distortion around a single atom was calculated for Sn and Au, and for no other element.", "Only a few of the crystal's bonds and sites were distorted, so a trap elsewhere isn't ruled out.", "The values leave out spin–orbit coupling."], "caution": "The crystal's structure or ground state is in some doubt; see the notes after the results.", "values": {"trapping_energy_eV": 0.0}, "structure": {"cell": {"a": 6.709, "b": 10.991, "c": 10.955}, "sites": [["Ba", "4b", 0, 0.2201, 0.25], ["Au", "8c", 0.003, 0.0932, 0.5971], ["Sn", "4a", 0.499, 0, 0], ["S", "8c", 0.2152, 0.3222, 0.0055], ["S", "8c", 0.2137, 0.4885, 0.3202]], "relaxed_in": "r²SCAN+rVV10", "starting_structure": "a calculated one from the Open Quantum Materials Database"}, "ground_state": {"method": "r²SCAN+rVV10", "program": "our DFT code", "energy_above_hull_meV_per_atom": 0, "magnetic_order": "none"}, "notes_on_the_results": {"notes": ["The supercell has 48 atoms, and its images lie 11.0 Å apart. In that cell, at one mean-value k-point, away from Γ, VASP relaxed two starting distortions with PBEsol, and then with r²SCAN+rVV10 the lowest that stayed localised and the likeliest that didn't. In r²SCAN+rVV10, at that k-point, the undistorted cell's lowest empty orbital is 48% on S, 25% on Sn, 21% on Au and 5% on Ba, counting only what lies within spheres about the atoms, which would miss much of it if it is s-like.", "No self-trapped electron was found. PBEsol kept the electron on and around one Sn (one with 4 S neighbours), but in r²SCAN+rVV10 it spread too far to count as localised. So the trapping energy is given as 0. A large polaron, wider than the cell, isn't ruled out.", "The remaining notes are on the crystal's structure and ground state.", "At its size, the gap in r²SCAN+rVV10 is typically 20 to 40% too narrow, by our tests, and can be under half the real one."]}, "run_times": {"this_property": ["Our DFT code, r²SCAN single point, 2 runs (16 atoms): 16 s (32 k-points) and 35 s (108 k-points) on 4 vCPUs (AMD EPYC).", "Our DFT code, r²SCAN single point with band energies (16 atoms, 32 k-points, bands at 54 k-points): 18 s on 16 vCPUs (AMD EPYC).", "Our DFT code, r²SCAN single point with band energies (16 atoms, 32 k-points, bands at 8 k-points): 47 s on 4 vCPUs (Intel Xeon).", "Our DFT code, r²SCAN DFPT Γ-point phonons, permittivity and Born charges with their ground state (16 atoms, 75 k-points, further k-points of its own for the field's response): 2.8 min on 16 vCPUs (AMD EPYC).", "pydefect, finite-size charge corrections: 4 s on 4 vCPUs (Intel Xeon)."]}}